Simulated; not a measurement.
{"formula": "Y2ReC2", "space_group": "Pnma", "property": "optical response and colour of a metal", "method": {"name": "r²SCAN", "program": "dft", "known_error": "In our tests on 21 metals, its reflectance near 633 nm missed the measured one by 4 percentage points in the median, but by 19 to 28 in copper, TiN and AuAl₂, and in an earlier test by 38 in VN."}, "notes": ["The spectrum is that of independent particles, without local fields or spin–orbit coupling. The free electrons' damping isn't calculated, but taken as 0.1 eV. The transitions between bands are smeared by 0.1 eV, and their lifetimes, which would smooth peaks and dips, are left out.", "A reflectance is a flat surface's at normal incidence, and the colour is that of its mirror reflection in daylight. They and ε are means over polarisations. The film is free-standing and has that mean ε, and the sunlight is AM1.5G. The sphere is far smaller than the wavelength, and a value for a range is a mean over photon energy.", "The lowest plasmon is taken as the first energy at which ε₁ rises through zero with an ε₂ under 2, or under 5 if that zero is sharp. The strongest peak of energy loss can lie far higher. Over 8 eV ε₁ often grazes zero, so the plasmon can be many eV wide, and another zero could have counted. Its energy hasn't been tested against measurement."], "values": {"unscreened_plasma_energy_of_free_electrons_eV": 2.61, "least_unscreened_plasma_energy_over_polarisations_eV": 2.2, "polarisation_of_plasmon_and_onset": "along a", "lowest_plasmon_eV": 16.65, "interband_onset_eV": null, "reflectance_percent": {"450 nm": 43, "550 nm": 40, "633 nm": 41, "650 nm": 42}, "permittivity_at_633_nm": {"ε1": 5.6, "ε2": 13}, "interband_ε2": {"0.5 eV": 23, "0.75 eV": 19, "1 eV": 16, "1.25 eV": 15, "1.5 eV": 17, "2 eV": 13, "3 eV": 11, "5 eV": 7.1}, "colour_CIELAB": {"L*": 70, "a*": 2, "b*": -2, "C*": 3}, "sunlight_absorbed_by_an_opaque_piece_percent": 55, "daylight_through_a_10_nm_film_percent": 34, "width_of_hyperbolic_range_eV": 0.0, "absorption_of_a_small_sphere_in_water_um2_per_um3": {"400 to 700 nm": 15, "700 to 1350 nm": 6.8}, "mean_interband_ε2_from_800_to_2500_nm": 17}, "structure": {"cell": {"a": 6.571, "b": 5.117, "c": 9.889}, "sites": [["Y", "4c", 0.0334, 0.25, 0.2158], ["Y", "4c", 0.1802, 0.25, 0.5562], ["Re", "4c", 0.2224, 0.25, 0.8642], ["C", "4c", 0.3198, 0.25, 0.046], ["C", "4c", 0.4549, 0.25, 0.7407]], "relaxed_in": "r²SCAN", "starting_structure": "a calculated one from the Materials Project"}, "ground_state": {"method": "r²SCAN", "program": "dft", "energy_above_hull_meV_per_atom": 0, "magnetic_order": "none"}, "notes_on_the_results": {"notes": ["The DFT code found the electrons' ground state again for the spectrum, with its own PAW datasets, at the structure that an earlier build had relaxed. The spectrum's ε₁ includes, at each photon energy, the part from the empty bands above those that are summed, and from the atoms' cores where their datasets allow that.", "The free electrons' plasma energy is 2.61 eV (2.9 along a, 2.7 along b and 2.2 along c). The plasmon is given for light polarised along a, where the crystal conducts best. That polarisation's ε₁ first rises through zero at 0.57 eV, but with an ε₂ of 22 that is too damped to count as a plasmon. The lowest zero that is sharp, or has little loss, is the plasmon at 16.65 eV.", "For light polarised along a, the ε₂ of the transitions between bands is already over 1 at 0.3 eV, the lowest energy that is looked at, so no onset is given. A clear window, in which it stays under 1 just above the plasmon, is looked for only where the plasmon lies under 5 eV.", "At 633 nm, by axis, ε is 3.6 + 15i along a, 4.7 + 8.5i along b and 8.6 + 16i along c. Depending on the polarisation, it reflects 45% along a, 33% along b and 45% along c, a contrast of 12 points.", "The absorption of a small sphere of it in water has no strong, clear peak between 0.5 and 5 eV, but rises to 49 μm² per μm³ by 5 eV. The sphere's plasmon needs ε₁ near −3.5 and a small ε₂.", "From 6.14 eV to 8 eV, the highest that is looked at, ε₁ is negative for one polarisation and positive for another, and that is the widest of several such stretches. But to count as hyperbolic it has to be larger in size than ε₂ in both, and no such range is 0.05 eV wide. Within that stretch it comes nearest at 6.48 eV, where ε is 1.2 + 6.6i along a, −0.14 + 5.6i along b and −1.6 + 6.7i along c.", "ε₁ only grazes zero at the plasmon of 16.65 eV, so a small change in ε₁ would remove that crossing. At energies just above the plasmon it stays under 0.03, and it turns negative again at 17.29 eV. Its widest positive stretch after that is from 17.53 eV to the spectrum's end, at 24.00 eV."]}, "run_times": {"this_property": ["r²SCAN single point with independent-particle optics (20 atoms, 180 k-points, 161 empty bands, k·p interpolation between 90 of the k-points): 2.2 min on 16 vCPUs (Intel Xeon)."]}}